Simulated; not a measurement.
{"formula": "Pd6AuSb", "space_group": "P-6m2", "property": "Bader charges", "method": {"name": "r²SCAN, with Bader's analysis of the density", "program": "our DFT code", "known_error": "In our tests on over 100 crystals, our DFT code's and VASP's mean charges of an element differed by 0.01 e in the median, and by about 0.3 e at most, in perchlorates, where our DFT code's match a calculation with all the electrons."}, "notes": ["A Bader charge is not an oxidation state: in a salt it's usually smaller, and in an alloy it also counts how the atoms share the space.", "Our own script averages the atoms' charges, and gives any maximum of the density on a bond between two like atoms of a non-metal or metalloid to those atoms.", "Electrons between the atoms, as in an electride, count as an atom's unless the density has a maximum there.", "The values leave out spin–orbit coupling."], "structure": {"cell": {"a": 5.632, "c": 4.618}, "sites": [["Pd", "3j", 0.5004, 0.4996, 0], ["Pd", "3k", 0.8333, 0.1667, 0.5], ["Au", "1a", 0, 0, 0], ["Sb", "1d", "1/3", "2/3", 0.5]], "relaxed_in": "r²SCAN", "starting_structure": "a calculated one from the Alexandria database"}, "values": {"mean_charges_e": {"Pd": -0.09, "Au": -0.17, "Sb": 0.68}, "mean_basin_volumes_Å3": {"Pd": 15.4, "Au": 17.4, "Sb": 16.9}}, "ground_state": {"method": "r²SCAN", "program": "our DFT code", "energy_above_hull_meV_per_atom": 11, "magnetic_order": "none"}, "run_times": {"this_property": ["Our DFT code, r²SCAN single point with Bader charges (8 atoms, 891 k-points): 16 s on 4 vCPUs (AMD EPYC)."]}}